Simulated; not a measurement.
{"formula": "ScRhPdCu", "space_group": "Pmmm", "property": "optical response and colour of a metal", "method": {"name": "r²SCAN", "program": "dft", "known_error": "In our tests on 21 metals, its reflectance near 633 nm missed the measured one by 4 percentage points in the median, but by 19 to 28 in copper, TiN and AuAl₂, and in an earlier test by 38 in VN."}, "notes": ["The spectrum is that of independent particles, without local fields or spin–orbit coupling. The free electrons' damping isn't calculated, but taken as 0.1 eV. The transitions between bands are smeared by 0.1 eV, and their lifetimes, which would smooth peaks and dips, are left out.", "A reflectance is a flat surface's at normal incidence, and the colour is that of its mirror reflection in daylight. They and ε are means over polarisations. The film is free-standing and has that mean ε, and the sunlight is AM1.5G. The sphere is far smaller than the wavelength, and a value for a range is a mean over photon energy.", "r²SCAN puts the filled d bands of Cu too high, so any transitions from them begin too low, in a true metal by some tenths of an eV.", "The lowest plasmon is taken as the first energy at which ε₁ rises through zero with an ε₂ under 2, or under 5 if that zero is sharp. The strongest peak of energy loss can lie far higher. Over 8 eV ε₁ often grazes zero, so the plasmon can be many eV wide, and another zero could have counted. Its energy hasn't been tested against measurement."], "structure": {"cell": {"a": 3.627, "b": 3.939, "c": 4.096}, "sites": [["Sc", "1a", 0, 0, 0], ["Rh", "1f", 0.5, 0.5, 0], ["Pd", "1d", 0.5, 0, 0.5], ["Cu", "1g", 0, 0.5, 0.5]], "relaxed_in": "r²SCAN", "starting_structure": "a calculated one from the Alexandria database"}, "values": {"unscreened_plasma_energy_of_free_electrons_eV": 4.7, "least_unscreened_plasma_energy_over_polarisations_eV": 4.04, "polarisation_of_plasmon_and_onset": "along c", "lowest_plasmon_eV": 9.15, "interband_onset_eV": null, "reflectance_percent": {"450 nm": 61, "550 nm": 60, "633 nm": 55, "650 nm": 54}, "permittivity_at_633_nm": {"ε1": 17, "ε2": 30}, "interband_ε2": {"0.5 eV": 21, "0.75 eV": 19, "1 eV": 15, "1.25 eV": 18, "1.5 eV": 16, "2 eV": 31, "3 eV": 18, "5 eV": 7.4}, "colour_CIELAB": {"L*": 81, "a*": -2, "b*": -2, "C*": 3}, "sunlight_absorbed_by_an_opaque_piece_percent": 44, "daylight_through_a_10_nm_film_percent": 12, "width_of_hyperbolic_range_eV": 0.0, "absorption_of_a_small_sphere_in_water_um2_per_um3": {"400 to 700 nm": 9.4, "700 to 1350 nm": 4.9}, "mean_interband_ε2_from_800_to_2500_nm": 17}, "ground_state": {"method": "r²SCAN", "program": "dft", "energy_above_hull_meV_per_atom": 10, "magnetic_order": "none"}, "notes_on_the_results": {"notes": ["The free electrons' plasma energy is 4.70 eV (4.0 along a, 4.8 along b and 5.2 along c). The plasmon is given for light polarised along c, where the crystal conducts best. That polarisation's ε₁ first rises through zero at 1.12 eV, but with an ε₂ of 13 that is too damped to count as a plasmon. The lowest zero that is sharp, or has little loss, is the plasmon at 9.15 eV.", "Up to 8 eV, the mean ε₂ of the transitions between bands has a local peak of 35 at 2.2 eV. For light polarised along c, the ε₂ of the transitions between bands is already over 1 at 0.3 eV, the lowest energy that is looked at, so no onset is given. A clear window, in which it stays under 1 just above the plasmon, is looked for only where the plasmon lies under 5 eV.", "At 633 nm, by axis, ε is 26 + 44i along a, 14 + 24i along b and 12 + 23i along c. Depending on the polarisation, it reflects 61% along a, 52% along b and 51% along c, a contrast of 10 points.", "Between 0.5 and 5 eV, a small sphere of it in water absorbs with its most prominent peak at 1.11 eV, where its cross-section for each volume is 5.5 μm² per μm³ and ε is −0.69 + 13i for the polarisation that absorbs most. By 5 eV that cross-section has risen further, to 70. The sphere's plasmon needs ε₁ near −3.5 and a small ε₂.", "From 2.23 eV to 2.66 eV, ε₁ is negative for one polarisation and positive for another, and that is the widest of several such stretches. But to count as hyperbolic it has to be larger in size than ε₂ in both, and no such range is 0.05 eV wide. Within that stretch it comes nearest at 2.39 eV, where ε is −5.5 + 33i along a, 4.8 + 30i along b and 0.18 + 29i along c."]}, "run_times": {"this_property": ["r²SCAN single point with independent-particle optics (4 atoms, 1,008 k-points, 504-point k-mesh for the optics, 67 bands, k·p interpolation between the k-points): 49 s on 4 vCPUs (AMD EPYC)."]}}